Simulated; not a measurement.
{"formula": "CsTlZnBr4", "space_group": "P2_1/m", "property": "Bader charges", "method": {"name": "r²SCAN+rVV10, with Bader's analysis of the density", "program": "our DFT code", "known_error": "In our tests on over 100 crystals, our DFT code's and VASP's mean charges of an element differed by 0.01 e in the median, and by about 0.3 e at most, in perchlorates, where our DFT code's match a calculation with all the electrons."}, "notes": ["A Bader charge is not an oxidation state: in a salt it's usually smaller, and in an alloy it also counts how the atoms share the space.", "Our own script averages the atoms' charges, and gives any maximum of the density on a bond between two like atoms of a non-metal or metalloid to those atoms.", "The values leave out spin–orbit coupling.", "The remaining notes are on the crystal's structure and ground state.", "Without spin–orbit coupling, the gap in r²SCAN+rVV10 of a halide of Tl or Pb is typically about 10% too narrow.", "With spin–orbit coupling a gap in r²SCAN+rVV10 is usually too narrow, so it needn't be nearer the real one than the gap without."], "structure": {"cell": {"a": 6.661, "b": 7.456, "c": 10.356, "beta": 112.98}, "sites": [["Cs", "2e", 0.1719, 0.25, 0.4051], ["Tl", "2e", 0.3107, 0.25, 0.9712], ["Zn", "2e", 0.6691, 0.25, 0.7874], ["Br", "2e", 0.8702, 0.25, 0.0387], ["Br", "2e", 0.8922, 0.25, 0.6548], ["Br", "4f", 0.442, 0.5119, 0.7308]], "relaxed_in": "r²SCAN+rVV10", "starting_structure": "a calculated one from the Alexandria database"}, "values": {"mean_charges_e": {"Cs": 0.86, "Tl": 0.71, "Zn": 1.0, "Br": -0.64}, "mean_basin_volumes_Å3": {"Cs": 39.0, "Tl": 31.2, "Zn": 13.0, "Br": 38.4}}, "ground_state": {"method": "r²SCAN+rVV10", "program": "our DFT code", "energy_above_hull_meV_per_atom": 0, "magnetic_order": "none"}, "run_times": {"this_property": ["Our DFT code, r²SCAN+rVV10 single point with Bader charges (14 atoms, 90 k-points): 16 s on 16 vCPUs (Intel Xeon)."]}}